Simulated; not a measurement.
{"formula": "SiC", "space_group": "P6_3mc", "property": "point defect", "of": {"defect": "interstitial Fe"}, "method": {"name": "HSE06 supercell at one k-point, with the atoms relaxed from where r²SCAN left them after a search in PBEsol, and corrected for its size, with r²SCAN's changes of energy in a larger supercell of 184 atoms", "program": "VASP 6.6.1, with our DFT code for the band gap and the permittivities, and pydefect 0.10.1 for the correction", "known_error": "Twelve levels of V to Ni in five semiconductors, none an oxide or halide, lay 0.2 eV too near the valence band on average and up to 0.75; those tests had no larger supercell and no relaxation in the hybrid. This method failed a later check on impurities of many sorts, though it would have passed without the cases in Ge. It missed 11 of 52 measured levels, and we allowed at most a fifth. With each missed one put at a band edge, it was off by 17% of the gap on average, and a guess of mid-gap by 24%. That leaves out 54 more, which it hadn't settled or hadn't been run for. Of the 33 in hosts other than Ge it missed 2, and was off by 9%, against that guess's 24%."}, "notes": ["Charges from +4 to −2 were calculated, in a supercell of 96 atoms whose images lie 10.1 Å apart. There, at one mean-value k-point, away from Γ, VASP relaxed 46 defect structures with PBEsol, and then, with r²SCAN, the best at each charge that the defect held. A relaxation stops, often at its first step in the second functional, once it is predicted to gain under 4 meV more in the first or 8 meV in the second, and that gain is counted. One that runs out of steps may have up to 50 meV left. The size correction (after Kumagai and Oba) uses a static permittivity of 9.8 to 10.4 by axis.", "Only its likeliest places were calculated, so a lower one may have been missed. Only the nearest neighbours are listed, so longer bonds may be left out.", "The remaining notes are on the crystal's structure and ground state.", "A crystal with this formula and space group has been made, but this one began from another, predicted structure, and needn't have the same arrangement of atoms.", "The gap in r²SCAN is typically 20 to 30% too narrow, by our tests."], "caution": "Some of these results are doubtful; see the notes after them.", "structure": {"cell": {"a": 3.078, "c": 10.076}, "sites": [["Si", "2a", 0, 0, 0], ["Si", "2b", "1/3", "2/3", 0.2501], ["C", "2a", 0, 0, 0.1874], ["C", "2b", "1/3", "2/3", 0.4381]], "relaxed_in": "r²SCAN", "starting_structure": "a calculated one from the Alexandria database"}, "values": {"host_band_gap_eV": 3.14, "stable_charges": [2, 1, 0, -1, -2], "transition_levels": [{"charges": "+2/+1", "above_valence_band_eV": 0.94, "below_conduction_band_eV": 2.21}, {"charges": "+1/0", "above_valence_band_eV": 2.08, "below_conduction_band_eV": 1.06}, {"charges": "0/-1", "above_valence_band_eV": 2.59, "below_conduction_band_eV": 0.55}, {"charges": "-1/-2", "above_valence_band_eV": 2.9, "below_conduction_band_eV": 0.25}], "capture_of_a_carrier": {"charge_before": 0, "captures": "hole", "zero_phonon_line_eV": 2.08, "relaxation_energy_eV": 0.7, "mean_phonon_energy_meV": null, "huang_rhys_factor": null, "classical_barrier_to_nonradiative_capture_eV": null, "emission_peak_if_radiative_eV": 1.38, "emission_width_at_300_K_eV": 0.53}}, "ground_state": {"method": "r²SCAN", "program": "our DFT code", "energy_above_hull_meV_per_atom": 0, "magnetic_order": "none"}, "notes_on_the_results": {"notes": ["VASP then relaxed the perfect cell and seven of the defect's structures in HSE06, on the same lattice. The perfect cell's atoms hardly moved. The valence-band top is the perfect cell's highest level, moved by r²SCAN's step from its k-point to the true top, and the gap of 3.1 eV is HSE06's by our DFT code.", "With r²SCAN, VASP also relaxed the states that are stable or nearly so in a larger supercell, of 184 atoms whose images lie 13.0 Å apart, and corrected them likewise. That changed their energies by −0.06 eV at +2, −0.01 eV at +1, +0.02 eV at 0, −0.01 eV at −1 and −0.09 eV at −2. HSE06 wasn't run in that cell, and its energies at those charges are given the same changes.", "As the Fermi level rises through the gap, the defect's charge goes from +2 to +1, then 0, then −1, then −2. (+2/+1) lies 0.94 eV above the valence-band top and 2.21 eV below the conduction-band bottom. (+1/0) lies 2.08 eV above the valence-band top and 1.06 eV below the conduction-band bottom. (0/−1) lies 2.59 eV above the valence-band top and 0.55 eV below the conduction-band bottom. (−1/−2) lies 2.90 eV above the valence-band top and 0.25 eV below the conduction-band bottom.", "Counting from the valence-band top, the study from r²SCAN's energies, in the same gap, has (+2/+1) at 1.32 eV; (+1/0) at 1.69 eV; (0/−1) at 2.45 eV; (−1/−2) at 2.76 eV.", "At a charge of +2, it has 3 Si at 2.11 Å and 6 C at 2.12 to 2.17 Å. At a charge of +1, with three unpaired electrons and 92% of the atoms' spin on one Fe, it has 6 C at 2.08 to 2.37 Å and 6 Si at 2.17 to 2.47 Å. At a charge of 0, with two unpaired electrons and 88% of the atoms' spin on one Fe, it has 4 C at 1.84 to 2.06 Å and 3 Si at 2.21 to 2.24 Å. At a charge of −1, with one unpaired electron and 87% of the atoms' spin on one Fe, it has 4 C at 1.94 to 2.04 Å and 6 Si at 2.19 to 2.28 Å. At a charge of −2, it has 4 C at 2.02 Å and 6 Si at 2.20 Å.", "In HSE06 some of the charge is in a band at a charge of +4, so that state is left out.", "The defect's own relaxation in HSE06 gained 0.02 eV at +3, 0.01 eV at +2, 0.01 eV at +1, 0.00 eV at 0, 0.01 eV at −1 and 0.01 eV at −2.", "At a charge of 0 the defect can capture a hole from the valence-band top, which frees 2.08 eV. The atoms then rearrange, by 15.8 amu^½ Å in mass-weighted distance, and give 0.70 eV to phonons, so the emission peaks at 1.38 eV. Of that relaxation, 0.10 eV is the correction for the cell's size, mostly for the ions' polarisation beyond it. The motion and its forces are only those within the cell. An atom moves by 1.5 Å or more, so that distance is too long if a like site lies nearer. By the forces that set off that motion, the phonons' mean energy is 60 meV, and so the Huang–Rhys factor is 12. That makes the band 0.48 eV wide at half its height in the cold, and 0.53 eV at 300 K. The two states' parabolas cross 0.68 eV up, which is the classical barrier to capture without light. Any error in HSE06's gap passes into these energies. One pair of parabolas doesn't describe so long a move, so the phonons' energy, the Huang–Rhys factor and the barrier can't be trusted. This isn't the light of a transition within Fe's own d or f shells, which wasn't calculated. In our one test, HSE06 put the emission of C in GaN 0.6 eV too low.", "Where Fe has a partly filled d or f shell, its levels are less sure, since its starting structures and spins come from semilocal functionals, and a hybrid too can misplace such a shell. That near the conduction-band bottom, and at so high a charge, (−1/−2) may not lie in the gap at all, given the error of the correction for the cell's size.", "In r²SCAN another spin lay about as low at a charge of +1. The hybrid may not have been run with that spin, so such a charge may be more stable than it seems here.", "HSE06 often makes so wide a gap too narrow, by a few tenths of an eV or, in the widest, by over 2 eV, so levels may lie further from one edge or both than is given, and one just inside the true gap may be missed.", "The functionals r²SCAN, HSE06 and DD-RSH-CAM agree that this defect can turn positive (a donor level) or negative (an acceptor level), but not on its charges: in r²SCAN and HSE06 it is stable at a charge of +2, +1, 0, −1 and −2; in DD-RSH-CAM at +2, +1 and −1. A level counts here however deep it is, and needn't dope the crystal. Further charges may be stable in DD-RSH-CAM. Of the levels that can be compared, (+2/+1) differs most: r²SCAN, HSE06 and DD-RSH-CAM put it 42%, 30% and 10% of the way up their gaps, and differ by 32% of the gap. These results aren't independent: each hybrid starts from r²SCAN's structures and spins and tries no other charge, and r²SCAN takes HSE06's band edges.", "Across a series of dopants between the atoms in this crystal, r²SCAN, HSE06 and DD-RSH-CAM mostly agree on the trend of the levels that all three give as values. Among 19 dopants, 210 pairs of those levels have the same charges and lie at least 5% of the gap apart in some functional, and all three put 181 of these pairs in the same order. That leaves out any level that one of them doesn't settle, on which they may agree less. On whether a dopant can turn positive, negative, both or neither anywhere in the gap, they agree for 19 of the 19 whose stable charges all three give."]}, "run_times": {"this_property": ["Our DFT code, r²SCAN single point (8 atoms, 192 k-points): 10 s on 4 vCPUs (Intel Xeon).", "Our DFT code, HSE06 single point with band energies (8 atoms, 192 k-points, bands at 2 k-points): 10 s on 16 vCPUs (Intel Xeon).", "Our DFT code, r²SCAN single point with band energies (8 atoms, 300 k-points, bands at 4 k-points): 7 s on 4 vCPUs (Intel Xeon).", "Our DFT code, r²SCAN DFPT Γ-point phonons, permittivity and Born charges with their ground state (8 atoms, 192 k-points, further k-points of its own for the field's response): 13 s on 16 vCPUs (Intel Xeon).", "pydefect, finite-size charge corrections, 60 runs: 1 to 3 s each on 4 vCPUs, summing to 2.4 min.", "Its runs, timed or not, include those on the perfect crystal, and the semilocal search for the defect's structures."]}}